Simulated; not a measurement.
{"series": "Light impurities in NbB₂, between the sites", "what_changes": "the guest", "about": "These values are gathered from the members' own records, and the series may have further members that aren't given here. A pair of members is compared in the methods that have both. The methods disagree on it if two put it in opposite orders, each by more than any stated margin, and it's otherwise too close to tell if one is within that margin. Signs are counted likewise. A percentage is null where the mean size is within the margin. Agreement between methods doesn't show that they're right.", "quantities": [{"quantity": "the static solution energy from the guest's element, in eV", "methods_and_checks": ["Calculated in VASP, in an ideal crystal, at r²SCAN's structures, which began from learned potentials' searches. The other methods are single points. We found no sound measurement for this sort of guest and host, so these values are unchecked."], "members": [{"member": "H", "note": "The guest's element is taken as H₂ gas. Its own record lists a doubt.", "r²SCAN": 2.37, "r²SCAN+rVV10": 2.33, "PBEsol": 2.1, "RPBE": 2.39}, {"member": "C", "note": "The guest's element is taken as diamond, which is not its standard state. Its own record lists a doubt.", "r²SCAN": 5.52, "r²SCAN+rVV10": 5.57, "PBEsol": 5.59, "RPBE": 5.3}, {"member": "N", "note": "The guest's element is taken as N₂ gas. Its own record lists a doubt.", "r²SCAN": 3.79, "r²SCAN+rVV10": 3.72, "PBEsol": 3.85, "RPBE": 4.14}, {"member": "O", "note": "The guest's element is taken as O₂ gas. Its own record lists a doubt.", "r²SCAN": 1.66, "r²SCAN+rVV10": 1.6, "PBEsol": 1.84, "RPBE": 2.14}, {"member": "F", "note": "The guest's element is taken as F₂ gas. Its own record lists a doubt.", "r²SCAN": 3.29, "r²SCAN+rVV10": 3.22, "PBEsol": 3.55, "RPBE": 3.8}, {"member": "Cl", "note": "The guest's element is taken as Cl₂ gas. Its own record lists a doubt.", "r²SCAN": 11.28, "r²SCAN+rVV10": 11.13, "PBEsol": 11.04, "RPBE": 11.26}], "agreement": {"margin": 0.03, "all methods": {"on_each_member's_sign": {"agree": 6, "disagree": 0}, "on_each_pair's_order": {"agree": 15, "disagree": 0}}, "r²SCAN+rVV10 against r²SCAN": {"on_each_member's_sign": {"agree": 6, "disagree": 0}, "on_each_pair's_order": {"agree": 15, "disagree": 0}, "mean_difference": -0.0567, "mean_absolute_difference_as_percent_of_the_mean_size": 1.6, "mean_absolute_difference_in_changes_between_members_as_percent_of_their_mean_size": 1.9}, "PBEsol against r²SCAN": {"on_each_member's_sign": {"agree": 6, "disagree": 0}, "on_each_pair's_order": {"agree": 15, "disagree": 0}, "mean_difference": 0.01, "mean_absolute_difference_as_percent_of_the_mean_size": 3.9, "mean_absolute_difference_in_changes_between_members_as_percent_of_their_mean_size": 6.8}, "RPBE against r²SCAN": {"on_each_member's_sign": {"agree": 6, "disagree": 0}, "on_each_pair's_order": {"agree": 15, "disagree": 0}, "mean_difference": 0.187, "mean_absolute_difference_as_percent_of_the_mean_size": 5.7, "mean_absolute_difference_in_changes_between_members_as_percent_of_their_mean_size": 9.4}}}, {"quantity": "the static migration barrier in the easiest direction, in eV", "methods_and_checks": [{"for": ["H"], "about": "Calculated in VASP, in an ideal crystal, at r²SCAN's structures, which began from learned potentials' searches. The other methods are single points. A check against measurements of hydrogen in compounds had too few cases for a verdict."}, {"for": ["C", "N", "O"], "about": "Calculated in VASP, in an ideal crystal, at r²SCAN's structures, which began from learned potentials' searches. The other methods are single points. A check against measurements of B, C, N or O in compounds had too few cases for a verdict."}, {"for": ["F", "Cl"], "about": "Calculated in VASP, in an ideal crystal, at r²SCAN's structures, which began from learned potentials' searches. The other methods are single points. We found no sound measurement for this sort of guest and host, so these values are unchecked."}], "members": [{"member": "H", "note": "With vacancies in equilibrium, r²SCAN has at most about 10^-11 of the guests as interstitials at 400 °C. Its own record lists a doubt.", "r²SCAN": 0.38, "r²SCAN+rVV10": 0.39, "PBEsol": 0.41, "RPBE": 0.37}, {"member": "C", "note": "With vacancies in equilibrium, r²SCAN has at most about 10^-22 of the guests as interstitials at 400 °C. Its own record lists a doubt.", "r²SCAN": 0.85, "r²SCAN+rVV10": 0.85, "PBEsol": 0.95, "RPBE": 0.83}, {"member": "N", "note": "With vacancies in equilibrium, r²SCAN has at most about 10^-7 of the guests as interstitials at 400 °C. Its own record lists a doubt.", "r²SCAN": 0.88, "r²SCAN+rVV10": 0.84, "PBEsol": 0.67, "RPBE": 0.77}, {"member": "O", "note": "With vacancies in equilibrium, r²SCAN has at most about 10^-7 of the guests as interstitials at 400 °C. Its own record lists a doubt.", "r²SCAN": 0.97, "r²SCAN+rVV10": 0.94, "PBEsol": 0.87, "RPBE": 0.89}, {"member": "F", "note": "With vacancies in equilibrium, r²SCAN has at most about 10^-16 of the guests as interstitials at 400 °C. Its own record lists a doubt.", "r²SCAN": 0.42, "r²SCAN+rVV10": 0.43, "PBEsol": 0.47, "RPBE": 0.4}, {"member": "Cl", "note": "With vacancies in equilibrium, r²SCAN has at most about 10^-29 of the guests as interstitials at 400 °C. Its own record lists a doubt.", "r²SCAN": 0.76, "r²SCAN+rVV10": 0.77, "PBEsol": 0.75, "RPBE": 0.72}], "agreement": {"margin": 0.03, "all methods": {"on_each_member's_sign": {"agree": 6, "disagree": 0}, "on_each_pair's_order": {"agree": 11, "disagree": 2, "too_close_to_tell": 2}}, "r²SCAN+rVV10 against r²SCAN": {"on_each_member's_sign": {"agree": 6, "disagree": 0}, "on_each_pair's_order": {"agree": 14, "disagree": 0, "too_close_to_tell": 1}, "mean_difference": -0.00667, "mean_absolute_difference_as_percent_of_the_mean_size": 2.3, "mean_absolute_difference_in_changes_between_members_as_percent_of_their_mean_size": 8.6}, "PBEsol against r²SCAN": {"on_each_member's_sign": {"agree": 6, "disagree": 0}, "on_each_pair's_order": {"agree": 12, "disagree": 2, "too_close_to_tell": 1}, "mean_difference": -0.0233, "mean_absolute_difference_as_percent_of_the_mean_size": 11.7, "mean_absolute_difference_in_changes_between_members_as_percent_of_their_mean_size": 46.2}, "RPBE against r²SCAN": {"on_each_member's_sign": {"agree": 6, "disagree": 0}, "on_each_pair's_order": {"agree": 13, "disagree": 0, "too_close_to_tell": 2}, "mean_difference": -0.0467, "mean_absolute_difference_as_percent_of_the_mean_size": 6.6, "mean_absolute_difference_in_changes_between_members_as_percent_of_their_mean_size": 15.8}}}, {"quantity": "log₁₀ of a lone interstitial's diffusivity in m²/s, in the fastest direction at 400 °C, by transition-state theory with the guest's own vibrations", "methods_and_checks": [{"for": ["H"], "about": "Calculated in VASP, in an ideal crystal, at r²SCAN's structures, which began from learned potentials' searches. The other methods are single points. A check against measurements of hydrogen in compounds had too few cases for a verdict."}, {"for": ["C", "N", "O"], "about": "Calculated in VASP, in an ideal crystal, at r²SCAN's structures, which began from learned potentials' searches. The other methods are single points. A check against measurements of B, C, N or O in compounds had too few cases for a verdict."}, {"for": ["F", "Cl"], "about": "Calculated in VASP, in an ideal crystal, at r²SCAN's structures, which began from learned potentials' searches. The other methods are single points. We found no sound measurement for this sort of guest and host, so these values are unchecked."}], "members": [{"member": "H", "note": "With vacancies in equilibrium, r²SCAN has at most about 10^-11 of the guests as interstitials at 400 °C. Its own record lists a doubt.", "r²SCAN": -9.6, "r²SCAN+rVV10": -9.6, "PBEsol": -9.8, "RPBE": -9.5}, {"member": "C", "note": "With vacancies in equilibrium, r²SCAN has at most about 10^-22 of the guests as interstitials at 400 °C. Its own record lists a doubt.", "r²SCAN": -12.9, "r²SCAN+rVV10": -12.9, "PBEsol": -12.9, "RPBE": -12.6}, {"member": "N", "note": "With vacancies in equilibrium, r²SCAN has at most about 10^-7 of the guests as interstitials at 400 °C. Its own record lists a doubt.", "r²SCAN": -13.3, "r²SCAN+rVV10": -13.0, "PBEsol": -11.3, "RPBE": -12.5}, {"member": "O", "note": "With vacancies in equilibrium, r²SCAN has at most about 10^-7 of the guests as interstitials at 400 °C. Its own record lists a doubt.", "r²SCAN": -14.0, "r²SCAN+rVV10": -13.9, "PBEsol": -13.3, "RPBE": -13.4}, {"member": "F", "note": "With vacancies in equilibrium, r²SCAN has at most about 10^-16 of the guests as interstitials at 400 °C. Its own record lists a doubt.", "r²SCAN": -10.0, "r²SCAN+rVV10": -10.1, "PBEsol": -10.5, "RPBE": -9.9}, {"member": "Cl", "note": "With vacancies in equilibrium, r²SCAN has at most about 10^-29 of the guests as interstitials at 400 °C. Its own record lists a doubt.", "r²SCAN": -12.1, "r²SCAN+rVV10": -12.3, "PBEsol": -12.5, "RPBE": -12.0}], "agreement": {"margin": 0.3, "all methods": {"on_each_member's_sign": {"agree": 6, "disagree": 0}, "on_each_pair's_order": {"agree": 13, "disagree": 2}}, "r²SCAN+rVV10 against r²SCAN": {"on_each_member's_sign": {"agree": 6, "disagree": 0}, "on_each_pair's_order": {"agree": 14, "disagree": 0, "too_close_to_tell": 1}, "mean_difference": 0.0167, "mean_absolute_difference_as_percent_of_the_mean_size": 1.0, "mean_absolute_difference_in_changes_between_members_as_percent_of_their_mean_size": 9.5}, "PBEsol against r²SCAN": {"on_each_member's_sign": {"agree": 6, "disagree": 0}, "on_each_pair's_order": {"agree": 13, "disagree": 2}, "mean_difference": 0.267, "mean_absolute_difference_as_percent_of_the_mean_size": 5.3, "mean_absolute_difference_in_changes_between_members_as_percent_of_their_mean_size": 48.9}, "RPBE against r²SCAN": {"on_each_member's_sign": {"agree": 6, "disagree": 0}, "on_each_pair's_order": {"agree": 14, "disagree": 0, "too_close_to_tell": 1}, "mean_difference": 0.333, "mean_absolute_difference_as_percent_of_the_mean_size": 2.8, "mean_absolute_difference_in_changes_between_members_as_percent_of_their_mean_size": 15.9}}}]}